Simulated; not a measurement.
{"formula": "MgGa4O7", "space_group": "C2/c", "property": "point defect", "of": {"defect": "Ga on Mg's site"}, "method": {"name": "r²SCAN supercell at one k-point, searched from several starting structures in PBEsol, relaxed in VASP, given its energies by single points in our DFT code, corrected for its size, and set against HSE06's band edges", "program": "VASP 6.6.1 for the supercells' structures, with our DFT code for their energies, our DFT code for the band edges and the permittivity, and pydefect 0.10.1 for the correction", "known_error": "This sort of defect wasn't checked systematically, but donors' levels deeper than 0.1 eV were 0.4 eV from measured ones on average, and anion vacancies' 0.6 eV; formation energies were 0.5 eV off for Schottky and Frenkel pairs, nearly all in halides, and a like calculation of neutral oxygen vacancies was 0.8 eV off. All those tests but the oxygen vacancies' had VASP's energies for the supercells, and not our DFT code's. The cells weren't relaxed again in our DFT code, which would usually change the energies only slightly."}, "notes": ["Charges from +1 to −1 were calculated, in a supercell of 96 atoms whose images lie 10.4 Å apart. There, at one mean-value k-point, away from Γ, VASP relaxed ten defect structures with PBEsol, and then, with r²SCAN, the best at each charge that the defect held. A relaxation stops, often at its first step in the second functional, once it is predicted to gain under 4 meV more in the first or 8 meV in the second, and that gain is counted. One that runs out of steps may have up to 50 meV left. The size correction (after Kumagai and Oba) uses a static permittivity of 6 to 26 by axis.", "The remaining notes are on the crystal's structure and ground state.", "The gap in r²SCAN is typically 20 to 30% too narrow, by our tests."], "caution": "Some of these results are doubtful; see the notes after them.", "structure": {"cell": {"a": 12.581, "b": 8.856, "c": 5.471, "beta": 104.97}, "sites": [["Mg", "4e", 0, 0.2194, 0.25], ["Ga", "8f", 0.1212, 0.4359, 0.7133], ["Ga", "8f", 0.1465, 0.0836, 0.8319], ["O", "4e", 0, 0.4541, 0.25], ["O", "8f", 0.1014, 0.2414, 0.6141], ["O", "8f", 0.1053, 0.0849, 0.1302], ["O", "8f", 0.1994, 0.4364, 0.0553]], "relaxed_in": "r²SCAN", "starting_structure": "a guess, made by putting other elements into another crystal's structure, and relaxing or resizing it with learned potentials"}, "values": {"host_band_gap_eV": 4.5, "stable_charges": [1, 0], "further_charges_may_be_stable": true, "transition_levels": [{"charges": "+1/0", "above_valence_band_eV": 4.47, "below_conduction_band_eV": 0.04, "kind": "shallow donor"}], "formation_energy_with_fermi_level_at_valence_band_top_eV": {"+1": -3.5, "0": 0.97}, "formation_energy_with_fermi_level_in_mid_gap_eV": -1.24, "growth_for_these_energies": {"favours_the_defect": "most", "chemical_potentials_from_elements_at_0_K_eV": {"Ga": -0.18, "Mg": -2.96}, "in_equilibrium_with": ["the phases into which the crystal would decompose, in its place", "solid Ga₂O₃ from the Materials Project", "solid MgGa₂O₄ from OQMD", "solid GaO from our own calculations"]}, "opposite_growth": {"chemical_potentials_from_elements_at_0_K_eV": {"Ga": -3.57, "Mg": -5.21}, "in_equilibrium_with": ["the phases into which the crystal would decompose, in its place", "O₂ gas at 1000 K and 1 bar", "solid Ga₂O₃ from the Materials Project", "solid MgGa₂O₄ from OQMD"], "adds_to_formation_energy_eV": 1.13}}, "ground_state": {"method": "r²SCAN", "program": "our DFT code", "energy_above_hull_meV_per_atom": 41, "magnetic_order": "none"}, "notes_on_the_results": {"notes": ["Aligned by the mean electrostatic potential, HSE06's valence-band top lies 0.81 eV below r²SCAN's, and its conduction-band bottom 0.37 eV above r²SCAN's, whose gap is 3.33 eV with the supercell's settings. Unless it is said below, a deep level stays put while those edges move, so its depth changes by that edge's shift.", "The formation energies and levels are from single points in our DFT code with r²SCAN, at the same k-point, on the structures that VASP relaxed: the perfect cell's and the defect's at a charge of +1. The elements' energies are our DFT code's too, as the chemical potentials are. The structures, the spins, the orbitals that decide which states count and the band masses are VASP's. So are r²SCAN's own gap and band edges above.", "The level (+1/0) is shallow: no deeper state of its electron was found by a search that began in PBEsol, and a hydrogen-like model with a calculated band mass of 0.33 free-electron masses binds it by roughly 0.037 eV.", "At a charge of +1, it has 5 O at 1.92 to 2.00 Å, where Mg had 5 O at 2.01 to 2.08 Å.", "These energies put the crystal 41 meV per atom above its competing phases of other formulas, so it is taken as level with them, which narrows the chemical potentials' range or fixes them.", "At a charge of −1 the extra electrons spread widely from each of the search's usual starting structures that settled in PBEsol, whose conduction band lies too low. So four distorted starting structures were relaxed again at a k-point where that band lies 0.85 eV higher. None gave a settled structure with those electrons localised in the gap. A DX centre isn't ruled out.", "O₂ is taken as no richer than at 1000 K and 1 bar, and all else is at 0 K. With the Fermi level less than 3.50 eV above the valence-band top its energy is below zero, so it would form until it had pushed the Fermi level back.", "Only the nearest neighbours are listed, so longer bonds may be left out. HSE06 often makes so wide a gap too narrow, by a few tenths of an eV or, in the widest, by over 2 eV, so levels may lie further from one edge or both than is given, and one just inside the true gap may be missed. The edges' error also passes into the formation energies of charged states, and of those with a shallow or localised carrier."]}, "run_times": {"this_property": ["Our DFT code, r²SCAN single point (24 atoms, 36 k-points): 10 s on 4 vCPUs (Intel Xeon).", "Our DFT code, HSE06 single point with band energies (24 atoms, 30 k-points, bands at 2 k-points): 93 s on 16 vCPUs (Intel Xeon).", "Our DFT code, r²SCAN single point with band energies (24 atoms, 64 k-points, bands at 4 k-points): 21 s on 4 vCPUs (Intel Xeon).", "Our DFT code, r²SCAN DFPT Γ-point phonons, permittivity and Born charges with their ground state (24 atoms, 36 k-points, further k-points of its own for the field's response): 65 s on 16 vCPUs (AMD EPYC).", "pydefect, finite-size charge corrections, 10 runs: 2 to 5 s each on 4 vCPUs, summing to 33 s.", "Our DFT code, r²SCAN single point, 2 runs (96 atoms, 1 k-point): 46 s (charged cell) and 47 s on 4 vCPUs (Intel Xeon).", "Its runs, timed or not, include those on the perfect crystal, and any on an element, but not those behind its hull of competing phases."]}}